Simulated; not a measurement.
{"formula": "BaAu2SnSi", "space_group": "P4/nmm", "property": "relaxed structure and formation energy", "method": {"name": "r²SCAN", "program": "our DFT code", "known_error": "On alloys and other crystals with few anions or none in our tests, it missed measured formation enthalpies by 0.05 eV per atom and volumes by 1.5% on average. Its competing phases and elements may have used any of our builds. Put on one zero, their energies agreed within 0.13 meV per atom in nine of ten, but about one magnetic run in fifty ended in another state."}, "notes": ["A learned potential took the relaxation's first steps, and DFT finished it. No distortion of lower symmetry was looked for, except any that an order of spins or orbitals brings, so the crystal may be unstable against one.", "The values with spin–orbit coupling rest on a further run, with no atom moved. All the others leave it out. In our tests on six compounds, our DFT code and VASP differed by 0.01 eV per atom on average in the coupling's effect on the formation energy.", "The hull is built from a list of measured and predicted phases of these elements, in the same method. Most of those were relaxed by a learned potential and then loosely by DFT, which in a few left the potential's cell as it was.", "In our tests the cohesive energies of 22 transition metals missed by 0.4 eV per atom on average, and a compound carries its elements' errors in proportion.", "The states at the Fermi level are averaged over about 0.1 eV.", "A label such as Au1 counts that element's sites, in the structure's order.", "The formation energy is relative to bcc Ba, fcc Au, grey Sn and diamond Si.", "Our list of phases has no other structure of this formula, so none was compared.", "r²SCAN puts grey tin, the reference for Sn, about 0.1 eV per atom too far below white tin, the metal (against the real difference in Mehl et al., arXiv:2010.07168). So a metal's formation energy can be about 0.1 eV too high for each Sn atom, as our fit to measured intermetallics also finds, with a wide scatter. That changes its energy above the hull only where elemental Sn is a competing phase."], "values": {"formation_energy_eV_per_atom": -0.565, "energy_above_hull_meV_per_atom": 21, "cohesive_energy_eV_per_atom": 3.93, "band_gap_eV": 0.0, "states_at_fermi_level_per_eV_per_atom": 0.39, "unenhanced_sommerfeld_coefficient_mJ_per_K2_per_mol_of_atoms": 0.91, "density_g_per_cm3": 9.54, "volume_Å3_per_atom": 23.6, "magnetic_order": "none", "formation_energy_with_spin_orbit_eV_per_atom": -0.581, "band_gap_with_spin_orbit_eV": 0.0, "states_at_fermi_level_with_spin_orbit_per_eV_per_atom": 0.4, "dimensions_of_bonding": 3, "is_polar": false, "nearest_neighbours_Å": {"Au–Si": 2.49, "Au–Sn": 2.92, "Ba–Au": 3.47}, "neighbours": {"Ba": "8 Au at 3.47 Å, 4 Si at 3.53 Å and 4 Sn at 3.74 Å [1 more Si at 3.84 Å]", "Au1": "4 Si at 2.63 Å, 4 Au at 3.27 Å and 4 Ba at 3.47 Å", "Au2": "1 Si at 2.49 Å, 4 Sn at 2.92 Å and 4 Ba at 3.47 Å", "Sn": "4 Au at 2.92 Å, 4 Sn at 3.27 Å and 4 Ba at 3.74 Å [distorted cuboctahedron]", "Si": "5 Au (1 at 2.49 and 4 at 2.63 Å) and 4 Ba at 3.53 Å [1 more Ba at 3.84 Å]"}, "lowest_mixture_of_other_formulas": [{"formula": "BaAu2Sn2", "space_group": "P4/nmm", "share_of_atoms": 0.5, "formation_energy_eV_per_atom": -0.641}, {"formula": "BaAu3Si", "space_group": "P4/nmm", "share_of_atoms": 0.289, "formation_energy_eV_per_atom": -0.612, "structure_is_from": "OQMD"}, {"formula": "Ba4Au3Si20", "space_group": "Pm-3n", "share_of_atoms": 0.152, "formation_energy_eV_per_atom": -0.325, "structure_is_from": "the Materials Project"}, {"formula": "Ba2AuSi3", "space_group": "Fddd", "share_of_atoms": 0.059, "formation_energy_eV_per_atom": -0.658, "structure_is_by_analogy": true}], "energy_above_that_mixture_meV_per_atom": 21}, "structure": {"origin_choice": 2, "cell": {"a": 4.624, "c": 11.034}, "sites": [["Ba", "2c", 0.25, 0.25, 0.2342], ["Au", "2a", 0.75, 0.25, 0], ["Au", "2c", 0.25, 0.25, 0.661], ["Sn", "2b", 0.75, 0.25, 0.5], ["Si", "2c", 0.25, 0.25, 0.8864]], "relaxed_in": "r²SCAN", "before_relaxation": {"source": "a calculated one from the Open Quantum Materials Database", "space_group": "P4/nmm", "origin_choice": 2, "cell": {"a": 4.672, "c": 11.121}, "sites": [["Ba", "2c", 0.25, 0.25, 0.2338], ["Au", "2a", 0.75, 0.25, 0], ["Au", "2c", 0.25, 0.25, 0.662], ["Sn", "2b", 0.75, 0.25, 0.5], ["Si", "2c", 0.25, 0.25, 0.8874]]}}, "notes_on_the_results": {"notes": ["No lower state came from starting with parallel spins."]}, "run_times": {"relaxation_and_ground_state": ["The learned potential PET-MAD, first guess at the structure, which DFT may not use (10 atoms): 15 s on 4 vCPUs (AMD EPYC).", "Our DFT code, r²SCAN single point, 5 runs (10 atoms): from 8 s (128 k-points, light settings) to 19 s (384 k-points) on 4 vCPUs (AMD EPYC), summing to 68 s.", "Our DFT code, r²SCAN relaxation (10 atoms, 192 k-points, 5 steps): 10 s on 16 vCPUs (AMD EPYC).", "Our DFT code, r²SCAN single point with band energies (10 atoms, 196 k-points, bands at 111 k-points): 14 s on 16 vCPUs (AMD EPYC).", "Our DFT code, r²SCAN single point with density of states (10 atoms, 147 k-points, 1,176-point k-mesh for the density of states): 8 s on 16 vCPUs (AMD EPYC).", "Our DFT code, r²SCAN+SOC single point with density of states (10 atoms, 147 k-points, 1,176-point k-mesh for the density of states): 32 s on 16 vCPUs (AMD EPYC).", "Together these used 23 vCPU-minutes."]}}